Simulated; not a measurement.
{"formula": "Yb2CoRhO6", "space_group": "C2/m", "property": "relaxed structure and formation energy", "method": {"name": "r²SCAN+U (U = 2.3 eV on Co)", "program": "dft", "known_error": "On oxides and halides with a U in our tests, it missed measured formation enthalpies by 0.03 eV per atom and volumes by 1% on average."}, "notes": ["A learned potential took the relaxation's first steps, and DFT finished it. No distortion of lower symmetry was looked for, except any that an order of spins or orbitals brings, so the crystal may be unstable against one.", "The hull is built from a list of measured and predicted phases of these elements, in the same method. Most of those were relaxed by a learned potential and then loosely by DFT, which in a few left the potential's cell as it was.", "The energies of the metals with a U, and of O₂, F₂ and Cl₂, each have a shift that is fitted to measured formation enthalpies.", "A label such as O1 counts that element's sites, in the structure's order.", "The formation energy is relative to fcc Yb, Co's fitted energy, fcc Rh and O₂'s fitted energy.", "Our list of phases has no other structure of this formula, so none was compared.", "r²SCAN binds trivalent Yb too weakly, by about 0.6 eV for each Yb atom beyond its usual error, and divalent YbCl₂ by 0.4, in our tests against measurement. It also puts Yb's filled 4f levels too high, which narrows the gap of a compound of divalent Yb or closes it.", "Its gap is called direct or indirect in the zone of the magnetic cell, which is 4 times as large as the crystal's primitive cell and folds its bands.", "Beside the open 4f shell of trivalent Ce, Eu or Yb, the gap in r²SCAN+U usually opens at the 4f levels, and was 4 to 8 times too narrow in our tests on five oxides.", "r²SCAN+U can choose the wrong magnetic order, or give one to a crystal that really has none."], "structure": {"cell": {"a": 9.208, "b": 5.219, "c": 5.392, "beta": 123.81}, "sites": [["Yb", "4i", 0.2515, 0, 0.775], ["Co", "2a", 0, 0, 0], ["Rh", "2d", 0, 0.5, 0.5], ["O", "4i", 0.241, 0, 0.3562], ["O", "8j", 0.0701, 0.2476, 0.8298]], "relaxed_in": "r²SCAN+U (U = 2.3 eV on Co)", "before_relaxation": {"source": "a calculated one from the Alexandria database", "space_group": "C2/m", "cell": {"a": 9.22, "b": 5.296, "c": 5.416, "beta": 125.58}, "sites": [["Yb", "4i", 0.253, 0, 0.7709], ["Co", "2a", 0, 0, 0], ["Rh", "2d", 0, 0.5, 0.5], ["O", "4i", 0.2441, 0, 0.3461], ["O", "8j", 0.0591, 0.2448, 0.8127]]}}, "values": {"formation_energy_eV_per_atom": -2.262, "energy_above_hull_meV_per_atom": 106, "band_gap_eV": 0.2, "gap_is_direct": true, "least_direct_gap_eV": 0.2, "density_g_per_cm3": 9.32, "volume_Å3_per_atom": 10.77, "magnetic_order": "antiferromagnetic", "kind_of_order_is_decided_in_this_method": true, "net_moment_μB_per_formula_unit": 0.0, "dimensions_of_bonding": 3, "is_polar": false, "nearest_neighbours_Å": {"Co–O": 1.89, "Rh–O": 2.01, "Yb–O": 2.21}, "neighbours": {"Yb": "7 O (5 at 2.21 to 2.26 and 2 at 2.71 Å) [2 more O at 3.08 Å]", "Co": "6 O (4 at 1.89 and 2 at 1.97 Å) [CoO₆ octahedron, angles 86 to 94°]", "Rh": "6 O (4 at 2.01 and 2 at 2.06 Å) [RhO₆ octahedron, angles 82 to 98°]", "O1": "1 Co at 1.97 Å, 1 Rh at 2.06 Å and 3 Yb (1 at 2.21 and 2 at 2.71 Å)", "O2": "1 Co at 1.89 Å, 1 Rh at 2.01 Å (Co–O–Rh 148°) and 2 Yb at 2.25 and 2.26 Å"}, "shortest_distances_of_other_pairs_Å": {"Yb–Co": 3.16, "Yb–Rh": 3.25, "Yb–Yb": 3.57, "Co–Rh": 3.75}, "lowest_mixture_of_other_formulas": [{"formula": "Yb2O3", "space_group": "Ia-3", "share_of_atoms": 0.333, "formation_energy_eV_per_atom": -3.558, "structure_is_from": "the Materials Project"}, {"formula": "YbRhO3", "space_group": "Pnma", "share_of_atoms": 0.333, "formation_energy_eV_per_atom": -2.313, "structure_is_by_analogy": true}, {"formula": "Co3O4", "space_group": "Fd-3m", "share_of_atoms": 0.233, "formation_energy_eV_per_atom": -1.309, "structure_is_from": "the Materials Project"}, {"formula": "RhO2", "space_group": "P4_2/mnm", "share_of_atoms": 0.1, "formation_energy_eV_per_atom": -1.055, "structure_is_from": "the Materials Project"}], "energy_above_that_mixture_meV_per_atom": 106}, "notes_on_the_results": {"notes": ["Through its 7 O, Yb shares edges with 4 Yb, 3 Co and 3 Rh, and corners with 2 Yb, 1 Co and 1 Rh. Through its 6 O, Co shares edges with 6 Yb, and corners with 2 Yb and 6 Rh. Through its 6 O, Rh shares edges with 6 Yb, and corners with 2 Yb and 6 Co.", "Occupations of the d shells' natural orbitals, out of 1 for each spin, with U = 2.3 eV on Co: Co, 1.00, 0.99, 0.98, 0.34, 0.30 in both spins.", "Its bands and formation energy have no values with spin–orbit coupling, since the further runs for that didn't find the crystal's gap again, even without the coupling. In r²SCAN+U their gaps are 0.20 eV with it and none without it, on their own k-mesh."]}, "run_times": {"relaxation_and_ground_state": ["The learned potential PET-OMat, first guess at the structure, which DFT may not use (10 atoms): 11 s on 4 vCPUs (AMD EPYC).", "r²SCAN+U single point, 15 runs (10 atoms): from 16 s (240 k-points, light settings) to 3.8 min (72 k-points, spin-polarised) on 4 vCPUs (AMD EPYC), summing to 30 min.", "r²SCAN+U single point, 18 runs (spin-polarised): from 29 s (20 atoms, 120 k-points, light settings) to 8.8 min (20 atoms, 192 k-points) on 16 vCPUs (AMD EPYC), summing to 39 min.", "r²SCAN+U single point, 2 runs (spin-polarised): 3.3 min (10 atoms, 864 k-points) and 17 min (40 atoms, 96 k-points) on 32 vCPUs (AMD EPYC).", "r²SCAN+U relaxation, 6 runs (10 atoms, spin-polarised): from 1.8 min (7×7×7 k-mesh, 6 steps) to 9.9 min (7×7×7 k-mesh, 8 steps) on 16 vCPUs (AMD EPYC), summing to 33 min.", "r²SCAN+U relaxation, 9 runs (spin-polarised): from 4.8 min (20 atoms, 192 k-points, 4 steps) to 90 min (40 atoms, 96 k-points, 14 steps) on 32 vCPUs (AMD EPYC), summing to 3.5 h.", "r²SCAN+U search for the lowest filling of the orbitals (10 atoms, 3×3×3 k-mesh, spin-polarised, light settings): 54 s on 4 vCPUs (AMD EPYC).", "r²SCAN+U single point, with its SCF unconverged, 2 runs (spin-polarised): 4.8 min (40 atoms, 96 k-points) and 5.4 min (10 atoms, 864 k-points) on 16 vCPUs (AMD EPYC).", "r²SCAN+U relaxation, with its SCF unconverged, 12 runs (spin-polarised): from 53 s (10 atoms, 300 k-points) to 17 min (40 atoms, 96 k-points, 5 steps) on 16 vCPUs (AMD EPYC), summing to 50 min.", "r²SCAN+U single point with band energies, with its SCF unconverged, 4 runs (40 atoms, 96 k-points, spin-polarised): from 3.4 min (bands at 125 k-points) to 8.4 min (bands at 42 k-points) on 16 vCPUs (AMD EPYC), summing to 24 min.", "r²SCAN+U single point with band energies, 2 runs (40 atoms, 96 k-points, spin-polarised): 11 min (bands at 42 k-points) and 13 min (bands at 125 k-points) on 32 vCPUs (AMD EPYC).", "r²SCAN+U single point with band energies (40 atoms, 36 k-points, bands at 14 k-points, spin-polarised): 10 min on 16 vCPUs (AMD EPYC).", "r²SCAN+U+SOC single point with band energies, with its SCF unconverged (40 atoms, 36 k-points, bands at 14 k-points): 54 min on 16 vCPUs (AMD EPYC).", "r²SCAN+U+SOC single point with band energies (40 atoms, 36 k-points, bands at 14 k-points): 43 min on 32 vCPUs (Intel Xeon).", "Together these used 219 vCPU-hours."]}}